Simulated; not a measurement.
{"material": "amorphous BScO₃ on 4H-SiC", "family": "amorphous insulators on GaN and silicon carbide", "design": {"channel": "4H-SiC", "host": "Sc", "guest": "B", "share": 0.5, "nitrogen": 0}, "what": "one periodic stack of amorphous BScO₃ and 4H-SiC(0001), with two interfaces", "formula": "Sc22B22C120H24O78Si120", "method": "Quenched from the melt with the learned potential PET-MAD, and partly relaxed in r²SCAN with the channel's inner planes held. The barriers use this stack's line-up, HSE06 edges for the channel, and dielectric-dependent PBE0 edges for the vibrating glass. The channel is two mirrored halves, whose backs are capped with hydrogen and face each other across a gap.", "check_against_measurements": {"summary": "Barriers for holes were compared with 18 photoemission values from three groups, mostly of simple oxides on GaN. A change of insulator within one group's values was 0.63 eV off, against 1.03 eV for predicting no change, but among the metal oxides alone it was hardly better than predicting no change. Barriers for electrons failed the same check (1.6 eV off, no better than no change), and oxynitrides, the interface's own dipole and the other properties are unchecked.", "properties": {"barrier for holes": {"bar": "missed, with an error in a change of 0.63 eV, where 0.5 was allowed and predicting no change gives 1.03", "least_change_taken_as_resolved": "0.65 eV"}}, "failed": {"barrier for electrons": "an error in a change of 1.63 eV, against a bar of 0.50 and 1.60 for predicting no change"}}, "known_limit": "Against 12 measured cases on GaN and SiC, ten of this method's conduction edges were within about 0.8 eV, as often high as low. MgO's was about 3 eV too low, and that of an oxide of Al and Ti 1.5 eV too high. So a change in the barrier for electrons between insulators was no better than predicting none.", "caveats": ["By our own rule, a cell is partly crystallised if its cations' strongest Bragg peak is over half a perfect crystal's. Glassy ones have 0.15 to 0.4 of it, and some lie between.", "The hybrid's gaps of these glasses can miss those of real films by about 2 eV either way. Silica's is 9.9 eV against a measured 8.9 (Afanas'ev and Stesmans, 2000), and MgO's barriers on GaN are 2.3 eV for holes and 0.1 for electrons, against a measured 1.2 and 2.8 (Supardan and colleagues, 2019)."], "quench_ps": 13.8, "partly_crystallised": false, "strongest_bragg_peak_of_the_cations": 0.215, "barriers_ev": {"electrons": 1.965, "holes": 2.389}, "r2scan_gap_at_one_k_point_ev": 2.809, "largest_force_left_ev_angstrom": 0.098, "structure_from_learned_potential": {"lattice_angstrom": [[9.228, 5.328, 0.0], [-9.228, 5.328, 0.0], [0.0, 0.0, 45.104]], "sites_fractional": [["Si", 0.0023, 0.5053, 0.6089], ["Si", 0.1695, 0.8375, 0.6058], ["Si", 0.0043, 0.0055, 0.6086], ["Si", 0.1673, 0.3352, 0.608], ["Si", 0.3313, 0.6682, 0.6069], ["Si", 0.3401, 0.1724, 0.6085], ["Si", 0.501, 0.5045, 0.6071], ["Si", 0.6649, 0.8397, 0.6082], ["Si", 0.5036, 0.0005, 0.6069], ["Si", 0.6698, 0.3365, 0.6048], ["Si", 0.8356, 0.6711, 0.6086], ["Si", 0.8383, 0.1717, 0.6077], ["C", 0.1659, 0.6687, 0.5932], ["C", 0.3385, 0.0051, 0.5938], ["C", 0.1708, 0.1703, 0.5943], ["C", 0.333, 0.5014, 0.5936], ["C", 0.499, 0.8336, 0.5929], ["C", 0.5024, 0.3379, 0.5932], ["C", 0.6689, 0.6729, 0.5949], ["C", 0.8359, 0.0033, 0.5947], ["C", 0.6699, 0.168, 0.5933], ["C", 0.837, 0.5055, 0.5936], ["C", 0.001, 0.8376, 0.5941], ["C", 0.0027, 0.3384, 0.5941], ["Si", 0.1661, 0.6664, 0.5516], ["Si", 0.3344, 0.0011, 0.5517], ["Si", 0.1674, 0.1673, 0.5521], ["Si", 0.3329, 0.4999, 0.5518], ["Si", 0.4997, 0.8331, 0.5514], ["Si", 0.4997, 0.3338, 0.5515], ["Si", 0.6672, 0.6681, 0.5522], ["Si", 0.8338, 0.0005, 0.5522], ["Si", 0.6673, 0.1664, 0.5515], ["Si", 0.8346, 0.5016, 0.5517], ["Si", 0.9996, 0.834, 0.552], ["Si", 0.0005, 0.3344, 0.552], ["C", 0.1667, 0.5, 0.5379], ["C", 0.3333, 0.8333, 0.5379], ["C", 0.1667, 1.0, 0.5379], ["C", 0.3333, 0.3333, 0.5379], ["C", 0.5, 0.6667, 0.5379], ["C", 0.5, 0.1667, 0.5379], ["C", 0.6667, 0.5, 0.5379], ["C", 0.8333, 0.8333, 0.5379], ["C", 0.6667, 1.0, 0.5379], ["C", 0.8333, 0.3333, 0.5379], ["C", 0.0, 0.6667, 0.5379], ["C", 0.0, 0.1667, 0.5379], ["Si", 0.1667, 0.5, 0.4959], ["Si", 0.3333, 0.8333, 0.4959], ["Si", 0.1667, 1.0, 0.4959], ["Si", 0.3333, 0.3333, 0.4959], ["Si", 0.5, 0.6667, 0.4959], ["Si", 0.5, 0.1667, 0.4959], ["Si", 0.6667, 0.5, 0.4959], ["Si", 0.8333, 0.8333, 0.4959], ["Si", 0.6667, 1.0, 0.4959], ["Si", 0.8333, 0.3333, 0.4959], ["Si", 0.0, 0.6667, 0.4959], ["Si", 0.0, 0.1667, 0.4959], ["C", 0.1667, 0.6667, 0.4819], ["C", 0.3333, 0.0, 0.4819], ["C", 0.1667, 0.1667, 0.4819], ["C", 0.3333, 0.5, 0.4819], ["C", 0.5, 0.8333, 0.4819], ["C", 0.5, 0.3333, 0.4819], ["C", 0.6667, 0.6667, 0.4819], ["C", 0.8333, 0.0, 0.4819], ["C", 0.6667, 0.1667, 0.4819], ["C", 0.8333, 0.5, 0.4819], ["C", 0.0, 0.8333, 0.4819], ["C", 0.0, 0.3333, 0.4819], ["Si", 0.1667, 0.6667, 0.4401], ["Si", 0.3333, 0.0, 0.4401], ["Si", 0.1667, 0.1667, 0.4401], ["Si", 0.3333, 0.5, 0.4401], ["Si", 0.5, 0.8333, 0.4401], ["Si", 0.5, 0.3333, 0.4401], ["Si", 0.6667, 0.6667, 0.4401], ["Si", 0.8333, 0.0, 0.4401], ["Si", 0.6667, 0.1667, 0.4401], ["Si", 0.8333, 0.5, 0.4401], ["Si", 0.0, 0.8333, 0.4401], ["Si", 0.0, 0.3333, 0.4401], ["C", 1.0, 0.5, 0.4263], ["C", 0.1667, 0.8333, 0.4263], ["C", 0.0, 0.0, 0.4263], ["C", 0.1667, 0.3333, 0.4263], ["C", 0.3333, 0.6667, 0.4263], ["C", 0.3333, 0.1667, 0.4263], ["C", 0.5, 0.5, 0.4263], ["C", 0.6667, 0.8333, 0.4263], ["C", 0.5, 1.0, 0.4263], ["C", 0.6667, 0.3333, 0.4263], ["C", 0.8333, 0.6667, 0.4263], ["C", 0.8333, 0.1667, 0.4263], ["Si", 1.0, 0.5, 0.3843], ["Si", 0.1667, 0.8333, 0.3843], ["Si", 0.0, 0.0, 0.3843], ["Si", 0.1667, 0.3333, 0.3843], ["Si", 0.3333, 0.6667, 0.3843], ["Si", 0.3333, 0.1667, 0.3843], ["Si", 0.5, 0.5, 0.3843], ["Si", 0.6667, 0.8333, 0.3843], ["Si", 0.5, 1.0, 0.3843], ["Si", 0.6667, 0.3333, 0.3843], ["Si", 0.8333, 0.6667, 0.3843], ["Si", 0.8333, 0.1667, 0.3843], ["C", 0.1667, 0.6667, 0.3703], ["C", 0.3333, 0.0, 0.3703], ["C", 0.1667, 0.1667, 0.3703], ["C", 0.3333, 0.5, 0.3703], ["C", 0.5, 0.8333, 0.3703], ["C", 0.5, 0.3333, 0.3703], ["C", 0.6667, 0.6667, 0.3703], ["C", 0.8333, 0.0, 0.3703], ["C", 0.6667, 0.1667, 0.3703], ["C", 0.8333, 0.5, 0.3703], ["C", 0.0, 0.8333, 0.3703], ["C", 0.0, 0.3333, 0.3703], ["H", 0.1667, 0.6667, 0.3466], ["H", 0.3333, 0.0, 0.3466], ["H", 0.1667, 0.1667, 0.3466], ["H", 0.3333, 0.5, 0.3466], ["H", 0.5, 0.8333, 0.3466], ["H", 0.5, 0.3333, 0.3466], ["H", 0.6667, 0.6667, 0.3466], ["H", 0.8333, 0.0, 0.3466], ["H", 0.6667, 0.1667, 0.3466], ["H", 0.8333, 0.5, 0.3466], ["H", 0.0, 0.8333, 0.3466], ["H", 0.0, 0.3333, 0.3466], ["Si", 0.0026, 0.4985, 0.0004], ["Si", 0.1574, 0.8281, 0.9988], ["Si", 0.9987, 0.001, 0.002], ["Si", 0.1681, 0.334, 0.9992], ["Si", 0.3358, 0.6696, 0.0017], ["Si", 0.3281, 0.1641, 0.9986], ["Si", 0.4994, 0.4978, 0.0002], ["Si", 0.6688, 0.8348, 0.0001], ["Si", 0.4943, 0.9923, 0.9993], ["Si", 0.6622, 0.3388, 0.9988], ["Si", 0.8378, 0.6729, 0.9992], ["Si", 0.8336, 0.1677, 0.9995], ["C", 0.167, 0.6672, 0.014], ["C", 0.3288, 0.996, 0.0122], ["C", 0.1662, 0.1682, 0.0145], ["C", 0.3341, 0.5011, 0.0134], ["C", 0.502, 0.8336, 0.015], ["C", 0.4957, 0.331, 0.0141], ["C", 0.6676, 0.6658, 0.0131], ["C", 0.8316, 0.0016, 0.0147], ["C", 0.6627, 0.1673, 0.0112], ["C", 0.8344, 0.5019, 0.0126], ["C", 0.9991, 0.8342, 0.0151], ["C", 0.0004, 0.3321, 0.014], ["Si", 0.1667, 0.6671, 0.0559], ["Si", 0.3321, 0.9991, 0.055], ["Si", 0.1669, 0.1673, 0.0558], ["Si", 0.3335, 0.4999, 0.0557], ["Si", 0.5006, 0.8336, 0.0563], ["Si", 0.4991, 0.3326, 0.0557], ["Si", 0.6672, 0.6665, 0.0555], ["Si", 0.8329, 0.0005, 0.0561], ["Si", 0.6656, 0.1668, 0.0548], ["Si", 0.8334, 0.5005, 0.0552], ["Si", 1.0, 0.8333, 0.0562], ["Si", 0.0001, 0.3326, 0.0557], ["C", 0.1667, 0.5, 0.0697], ["C", 0.3333, 0.8333, 0.0697], ["C", 0.1667, 1.0, 0.0697], ["C", 0.3333, 0.3333, 0.0697], ["C", 0.5, 0.6667, 0.0697], ["C", 0.5, 0.1667, 0.0697], ["C", 0.6667, 0.5, 0.0697], ["C", 0.8333, 0.8333, 0.0697], ["C", 0.6667, 1.0, 0.0697], ["C", 0.8333, 0.3333, 0.0697], ["C", 0.0, 0.6667, 0.0697], ["C", 0.0, 0.1667, 0.0697], ["Si", 0.1667, 0.5, 0.1116], ["Si", 0.3333, 0.8333, 0.1116], ["Si", 0.1667, 1.0, 0.1116], ["Si", 0.3333, 0.3333, 0.1116], ["Si", 0.5, 0.6667, 0.1116], ["Si", 0.5, 0.1667, 0.1116], ["Si", 0.6667, 0.5, 0.1116], ["Si", 0.8333, 0.8333, 0.1116], ["Si", 0.6667, 1.0, 0.1116], ["Si", 0.8333, 0.3333, 0.1116], ["Si", 0.0, 0.6667, 0.1116], ["Si", 0.0, 0.1667, 0.1116], ["C", 0.1667, 0.6667, 0.1256], ["C", 0.3333, 0.0, 0.1256], ["C", 0.1667, 0.1667, 0.1256], ["C", 0.3333, 0.5, 0.1256], ["C", 0.5, 0.8333, 0.1256], ["C", 0.5, 0.3333, 0.1256], ["C", 0.6667, 0.6667, 0.1256], ["C", 0.8333, 0.0, 0.1256], ["C", 0.6667, 0.1667, 0.1256], ["C", 0.8333, 0.5, 0.1256], ["C", 0.0, 0.8333, 0.1256], ["C", 0.0, 0.3333, 0.1256], ["Si", 0.1667, 0.6667, 0.1675], ["Si", 0.3333, 0.0, 0.1675], ["Si", 0.1667, 0.1667, 0.1675], ["Si", 0.3333, 0.5, 0.1675], ["Si", 0.5, 0.8333, 0.1675], ["Si", 0.5, 0.3333, 0.1675], ["Si", 0.6667, 0.6667, 0.1675], ["Si", 0.8333, 0.0, 0.1675], ["Si", 0.6667, 0.1667, 0.1675], ["Si", 0.8333, 0.5, 0.1675], ["Si", 0.0, 0.8333, 0.1675], ["Si", 0.0, 0.3333, 0.1675], ["C", 1.0, 0.5, 0.1813], ["C", 0.1667, 0.8333, 0.1813], ["C", 0.0, 0.0, 0.1813], ["C", 0.1667, 0.3333, 0.1813], ["C", 0.3333, 0.6667, 0.1813], ["C", 0.3333, 0.1667, 0.1813], ["C", 0.5, 0.5, 0.1813], ["C", 0.6667, 0.8333, 0.1813], ["C", 0.5, 1.0, 0.1813], ["C", 0.6667, 0.3333, 0.1813], ["C", 0.8333, 0.6667, 0.1813], ["C", 0.8333, 0.1667, 0.1813], ["Si", 1.0, 0.5, 0.2233], ["Si", 0.1667, 0.8333, 0.2233], ["Si", 0.0, 0.0, 0.2233], ["Si", 0.1667, 0.3333, 0.2233], ["Si", 0.3333, 0.6667, 0.2233], ["Si", 0.3333, 0.1667, 0.2233], ["Si", 0.5, 0.5, 0.2233], ["Si", 0.6667, 0.8333, 0.2233], ["Si", 0.5, 1.0, 0.2233], ["Si", 0.6667, 0.3333, 0.2233], ["Si", 0.8333, 0.6667, 0.2233], ["Si", 0.8333, 0.1667, 0.2233], ["C", 0.1667, 0.6667, 0.2373], ["C", 0.3333, 0.0, 0.2373], ["C", 0.1667, 0.1667, 0.2373], ["C", 0.3333, 0.5, 0.2373], ["C", 0.5, 0.8333, 0.2373], ["C", 0.5, 0.3333, 0.2373], ["C", 0.6667, 0.6667, 0.2373], ["C", 0.8333, 0.0, 0.2373], ["C", 0.6667, 0.1667, 0.2373], ["C", 0.8333, 0.5, 0.2373], ["C", 0.0, 0.8333, 0.2373], ["C", 0.0, 0.3333, 0.2373], ["H", 0.1667, 0.6667, 0.261], ["H", 0.3333, 0.0, 0.261], ["H", 0.1667, 0.1667, 0.261], ["H", 0.3333, 0.5, 0.261], ["H", 0.5, 0.8333, 0.261], ["H", 0.5, 0.3333, 0.261], ["H", 0.6667, 0.6667, 0.261], ["H", 0.8333, 0.0, 0.261], ["H", 0.6667, 0.1667, 0.261], ["H", 0.8333, 0.5, 0.261], ["H", 0.0, 0.8333, 0.261], ["H", 0.0, 0.3333, 0.261], ["O", 0.175, 0.8436, 0.6417], ["Sc", 0.1923, 0.0069, 0.6691], ["O", 0.8467, 0.7724, 0.8237], ["O", 0.0321, 0.1371, 0.7506], ["O", 0.837, 0.1772, 0.9636], ["O", 0.5554, 0.5842, 0.8448], ["B", 0.8136, 0.2492, 0.7264], ["O", 0.1484, 0.1343, 0.8688], ["O", 0.1442, 0.5316, 0.9193], ["O", 0.9953, 0.9998, 0.9662], ["B", 0.1908, 0.43, 0.7923], ["O", 0.3792, 0.484, 0.7371], ["Sc", 0.9563, 0.6857, 0.843], ["O", 0.0901, 0.8266, 0.8729], ["O", 0.8305, 0.0839, 0.781], ["B", 0.3162, 0.3496, 0.7201], ["B", 0.5979, 0.9408, 0.6585], ["O", 0.6528, 0.8625, 0.6445], ["B", 0.0518, 0.5454, 0.9367], ["Sc", 0.6318, 0.8838, 0.7758], ["Sc", 0.3367, 0.6648, 0.7388], ["O", 0.5731, 0.4738, 0.7639], ["O", 0.0036, 0.6577, 0.8019], ["O", 0.3189, 0.6605, 0.6429], ["O", 0.0554, 0.3687, 0.8049], ["O", 0.6742, 0.3361, 0.6408], ["O", 0.1615, 0.3328, 0.6452], ["O", 0.4881, 0.9692, 0.8473], ["O", 0.897, 0.2578, 0.7016], ["B", 0.0438, 0.0865, 0.8467], ["O", 0.6444, 0.2618, 0.8874], ["O", 0.122, 0.7982, 0.9631], ["O", 0.5203, 0.9925, 0.6433], ["O", 0.9317, 0.1058, 0.9232], ["Sc", 0.7265, 0.8013, 0.8543], ["O", 0.8401, 0.7027, 0.8833], ["Sc", 0.3186, 0.5195, 0.926], ["B", 0.4474, 0.5155, 0.8654], ["B", 0.7589, 0.3684, 0.8392], ["O", 0.0736, 0.0488, 0.7026], ["O", 0.3124, 0.1605, 0.9629], ["O", 0.1631, 0.3014, 0.7088], ["B", 0.9927, 0.7404, 0.9453], ["O", 0.2493, 0.9007, 0.6965], ["Sc", 0.9216, 0.7833, 0.7825], ["O", 0.5285, 0.9813, 0.7964], ["O", 0.981, 0.707, 0.6875], ["O", 0.0029, 0.8482, 0.9218], ["B", 0.5894, 0.8993, 0.9067], ["B", 0.8466, 0.6565, 0.6751], ["O", 0.6951, 0.1141, 0.733], ["B", 0.5364, 0.9251, 0.8246], ["Sc", 0.9034, 0.179, 0.8195], ["Sc", 0.2115, 0.1461, 0.7826], ["O", 0.0186, 0.4917, 0.9649], ["O", 0.0753, 0.1102, 0.8171], ["B", 0.5911, 0.4433, 0.9482], ["O", 0.6266, 0.9751, 0.6878], ["B", 0.2541, 0.2691, 0.8779], ["O", 0.826, 0.8901, 0.7581], ["O", 0.1608, 0.6922, 0.7399], ["B", 0.9005, 0.0367, 0.7622], ["Sc", 0.5551, 0.3784, 0.6705], ["O", 0.8254, 0.2578, 0.9157], ["B", 0.494, 0.5402, 0.7572], ["Sc", 0.1522, 0.1618, 0.9403], ["Sc", 0.7779, 0.4699, 0.9], ["Sc", 0.8245, 0.3355, 0.6685], ["B", 0.6104, 0.9866, 0.7176], ["O", 0.6852, 0.8566, 0.898], ["O", 0.2188, 0.5473, 0.775], ["O", 0.4762, 0.951, 0.9633], ["Sc", 0.0921, 0.8242, 0.7283], ["O", 0.6193, 0.4781, 0.9198], ["O", 0.4938, 0.5022, 0.6433], ["O", 0.2743, 0.2162, 0.737], ["O", 0.8331, 0.6717, 0.6447], ["Sc", 0.4821, 0.4119, 0.8128], ["O", 0.6167, 0.8564, 0.8237], ["B", 0.8697, 0.1804, 0.9341], ["O", 0.5046, 0.4895, 0.9632], ["O", 0.7221, 0.5807, 0.6914], ["O", 0.9989, 0.5076, 0.6459], ["O", 0.2563, 0.3079, 0.9067], ["O", 0.9001, 0.0355, 0.8532], ["O", 0.5217, 0.8698, 0.7347], ["O", 0.85, 0.1821, 0.6444], ["O", 0.4033, 0.3772, 0.6946], ["O", 0.2773, 0.6108, 0.6966], ["O", 0.4639, 0.7987, 0.9221], ["O", 0.7621, 0.2458, 0.8304], ["Sc", 0.7261, 0.4749, 0.7321], ["O", 0.0196, 0.0217, 0.6451], ["B", 0.9847, 0.7953, 0.8923], ["O", 0.3529, 0.6854, 0.9648], ["Sc", 0.0234, 0.5453, 0.7695], ["O", 0.8602, 0.4761, 0.8568], ["O", 0.642, 0.3744, 0.8276], ["O", 0.8955, 0.6484, 0.7483], ["O", 0.3521, 0.1753, 0.6451], ["O", 0.6105, 0.0345, 0.9044], ["Sc", 0.8274, 0.8845, 0.9346], ["B", 0.1259, 0.1602, 0.7249], ["B", 0.6899, 0.1812, 0.9014], ["O", 0.1821, 0.339, 0.9629], ["O", 0.1123, 0.936, 0.7668], ["O", 0.3586, 0.3646, 0.8579], ["O", 0.6768, 0.8402, 0.9642], ["O", 0.2867, 0.3789, 0.7947], ["O", 0.675, 0.3269, 0.698], ["B", 0.435, 0.8202, 0.9504], ["O", 0.3895, 0.1948, 0.8046], ["O", 0.5192, 0.668, 0.769], ["Sc", 0.1794, 0.7063, 0.6739], ["O", 0.8582, 0.6997, 0.9625], ["Sc", 0.0089, 0.1748, 0.6746], ["Sc", 0.5274, 0.141, 0.8228], ["Sc", 0.3265, 0.4979, 0.6692], ["O", 0.4186, 0.5757, 0.888], ["O", 0.8481, 0.3683, 0.7444], ["O", 0.6514, 0.3693, 0.9629], ["O", 0.9708, 0.6109, 0.9269]]}, "structure_after_r2scan": {"lattice_angstrom": [[9.228, 5.328, 0.0], [-9.228, 5.328, 0.0], [0.0, 0.0, 45.104]], "sites_fractional": [["Si", 0.0013, 0.5017, 0.6085], ["Si", 0.1678, 0.8346, 0.606], ["Si", 0.0035, 0.0028, 0.6086], ["Si", 0.1664, 0.3324, 0.6082], ["Si", 0.3313, 0.666, 0.6071], ["Si", 0.339, 0.1687, 0.6084], ["Si", 0.5005, 0.5018, 0.6075], ["Si", 0.6645, 0.8372, 0.6081], ["Si", 0.503, 0.998, 0.607], ["Si", 0.6694, 0.3345, 0.605], ["Si", 0.8348, 0.668, 0.6091], ["Si", 0.8372, 0.1691, 0.6077], ["C", 0.1659, 0.6668, 0.5934], ["C", 0.3373, 0.0019, 0.5939], ["C", 0.1703, 0.1681, 0.5944], ["C", 0.3326, 0.4992, 0.5939], ["C", 0.4986, 0.8315, 0.5929], ["C", 0.5019, 0.3355, 0.5934], ["C", 0.6684, 0.6704, 0.5953], ["C", 0.8353, 0.0012, 0.5947], ["C", 0.669, 0.166, 0.5934], ["C", 0.8363, 0.5034, 0.5936], ["C", 0.9997, 0.8348, 0.5942], ["C", 0.0021, 0.3354, 0.594], ["Si", 0.166, 0.6661, 0.5517], ["Si", 0.3344, 0.0006, 0.5518], ["Si", 0.1674, 0.167, 0.5522], ["Si", 0.3328, 0.4994, 0.5519], ["Si", 0.4995, 0.8327, 0.5515], ["Si", 0.4996, 0.3334, 0.5516], ["Si", 0.6671, 0.6676, 0.5524], ["Si", 0.8337, 0.0001, 0.5522], ["Si", 0.6672, 0.166, 0.5516], ["Si", 0.8345, 0.5013, 0.5518], ["Si", 0.9993, 0.8334, 0.5521], ["Si", 0.0004, 0.3338, 0.552], ["C", 0.1667, 0.5, 0.5379], ["C", 0.3333, 0.8333, 0.5379], ["C", 0.1667, 1.0, 0.5379], ["C", 0.3333, 0.3333, 0.5379], ["C", 0.5, 0.6667, 0.5379], ["C", 0.5, 0.1667, 0.5379], ["C", 0.6667, 0.5, 0.5379], ["C", 0.8333, 0.8333, 0.5379], ["C", 0.6667, 1.0, 0.5379], ["C", 0.8333, 0.3333, 0.5379], ["C", 0.0, 0.6667, 0.5379], ["C", 0.0, 0.1667, 0.5379], ["Si", 0.1667, 0.5, 0.4959], ["Si", 0.3333, 0.8333, 0.4959], ["Si", 0.1667, 1.0, 0.4959], ["Si", 0.3333, 0.3333, 0.4959], ["Si", 0.5, 0.6667, 0.4959], ["Si", 0.5, 0.1667, 0.4959], ["Si", 0.6667, 0.5, 0.4959], ["Si", 0.8333, 0.8333, 0.4959], ["Si", 0.6667, 1.0, 0.4959], ["Si", 0.8333, 0.3333, 0.4959], ["Si", 0.0, 0.6667, 0.4959], ["Si", 0.0, 0.1667, 0.4959], ["C", 0.1667, 0.6667, 0.4819], ["C", 0.3333, 0.0, 0.4819], ["C", 0.1667, 0.1667, 0.4819], ["C", 0.3333, 0.5, 0.4819], ["C", 0.5, 0.8333, 0.4819], ["C", 0.5, 0.3333, 0.4819], ["C", 0.6667, 0.6667, 0.4819], ["C", 0.8333, 0.0, 0.4819], ["C", 0.6667, 0.1667, 0.4819], ["C", 0.8333, 0.5, 0.4819], ["C", 0.0, 0.8333, 0.4819], ["C", 0.0, 0.3333, 0.4819], ["Si", 0.1667, 0.6667, 0.4401], ["Si", 0.3333, 0.0, 0.4401], ["Si", 0.1667, 0.1667, 0.4401], ["Si", 0.3333, 0.5, 0.4401], ["Si", 0.5, 0.8333, 0.4401], ["Si", 0.5, 0.3333, 0.4401], ["Si", 0.6667, 0.6667, 0.4401], ["Si", 0.8333, 0.0, 0.4401], ["Si", 0.6667, 0.1667, 0.4401], ["Si", 0.8333, 0.5, 0.4401], ["Si", 0.0, 0.8333, 0.4401], ["Si", 0.0, 0.3333, 0.4401], ["C", 1.0, 0.5, 0.4263], ["C", 0.1667, 0.8333, 0.4263], ["C", 0.0, 0.0, 0.4263], ["C", 0.1667, 0.3333, 0.4263], ["C", 0.3333, 0.6667, 0.4263], ["C", 0.3333, 0.1667, 0.4263], ["C", 0.5, 0.5, 0.4263], ["C", 0.6667, 0.8333, 0.4263], ["C", 0.5, 1.0, 0.4263], ["C", 0.6667, 0.3333, 0.4263], ["C", 0.8333, 0.6667, 0.4263], ["C", 0.8333, 0.1667, 0.4263], ["Si", 1.0, 0.5, 0.3843], ["Si", 0.1667, 0.8333, 0.3843], ["Si", 0.0, 0.0, 0.3843], ["Si", 0.1667, 0.3333, 0.3843], ["Si", 0.3333, 0.6667, 0.3843], ["Si", 0.3333, 0.1667, 0.3843], ["Si", 0.5, 0.5, 0.3843], ["Si", 0.6667, 0.8333, 0.3843], ["Si", 0.5, 1.0, 0.3843], ["Si", 0.6667, 0.3333, 0.3843], ["Si", 0.8333, 0.6667, 0.3843], ["Si", 0.8333, 0.1667, 0.3843], ["C", 0.1667, 0.6667, 0.3703], ["C", 0.3333, 0.0, 0.3703], ["C", 0.1667, 0.1667, 0.3703], ["C", 0.3333, 0.5, 0.3703], ["C", 0.5, 0.8333, 0.3703], ["C", 0.5, 0.3333, 0.3703], ["C", 0.6667, 0.6667, 0.3703], ["C", 0.8333, 0.0, 0.3703], ["C", 0.6667, 0.1667, 0.3703], ["C", 0.8333, 0.5, 0.3703], ["C", 0.0, 0.8333, 0.3703], ["C", 0.0, 0.3333, 0.3703], ["H", 0.1667, 0.6667, 0.3466], ["H", 0.3333, 0.0, 0.3466], ["H", 0.1667, 0.1667, 0.3466], ["H", 0.3333, 0.5, 0.3466], ["H", 0.5, 0.8333, 0.3466], ["H", 0.5, 0.3333, 0.3466], ["H", 0.6667, 0.6667, 0.3466], ["H", 0.8333, 0.0, 0.3466], ["H", 0.6667, 0.1667, 0.3466], ["H", 0.8333, 0.5, 0.3466], ["H", 0.0, 0.8333, 0.3466], ["H", 0.0, 0.3333, 0.3466], ["Si", 0.0019, 0.4969, 0.0006], ["Si", 0.1556, 0.8255, 0.9988], ["Si", 0.9975, 0.9993, 0.002], ["Si", 0.167, 0.3328, 0.9993], ["Si", 0.3339, 0.6671, 0.0019], ["Si", 0.3275, 0.1624, 0.9987], ["Si", 0.4986, 0.4961, 0.0002], ["Si", 0.6675, 0.8332, 0.0003], ["Si", 0.4927, 0.9896, 0.9991], ["Si", 0.6613, 0.3363, 0.9991], ["Si", 0.8358, 0.6706, 0.9995], ["Si", 0.8323, 0.1666, 0.9997], ["C", 0.166, 0.6657, 0.0141], ["C", 0.3278, 0.9942, 0.0119], ["C", 0.1652, 0.1666, 0.0143], ["C", 0.3333, 0.4995, 0.0134], ["C", 0.5007, 0.8317, 0.0149], ["C", 0.495, 0.3295, 0.0142], ["C", 0.666, 0.6643, 0.0131], ["C", 0.8309, 0.0005, 0.0145], ["C", 0.6611, 0.1649, 0.0112], ["C", 0.8337, 0.5002, 0.0125], ["C", 0.9978, 0.8328, 0.015], ["C", 0.9992, 0.3307, 0.014], ["Si", 0.1666, 0.6669, 0.0559], ["Si", 0.3319, 0.9986, 0.0549], ["Si", 0.1665, 0.167, 0.0558], ["Si", 0.3333, 0.4996, 0.0557], ["Si", 0.5005, 0.8333, 0.0562], ["Si", 0.4987, 0.3322, 0.0557], ["Si", 0.6668, 0.6662, 0.0555], ["Si", 0.8328, 0.0003, 0.056], ["Si", 0.665, 0.1662, 0.0548], ["Si", 0.8333, 0.5002, 0.0552], ["Si", 0.9998, 0.8331, 0.0562], ["Si", 0.0, 0.3323, 0.0557], ["C", 0.1667, 0.5, 0.0697], ["C", 0.3333, 0.8333, 0.0697], ["C", 0.1667, 1.0, 0.0697], ["C", 0.3333, 0.3333, 0.0697], ["C", 0.5, 0.6667, 0.0697], ["C", 0.5, 0.1667, 0.0697], ["C", 0.6667, 0.5, 0.0697], ["C", 0.8333, 0.8333, 0.0697], ["C", 0.6667, 1.0, 0.0697], ["C", 0.8333, 0.3333, 0.0697], ["C", 0.0, 0.6667, 0.0697], ["C", 0.0, 0.1667, 0.0697], ["Si", 0.1667, 0.5, 0.1116], ["Si", 0.3333, 0.8333, 0.1116], ["Si", 0.1667, 1.0, 0.1116], ["Si", 0.3333, 0.3333, 0.1116], ["Si", 0.5, 0.6667, 0.1116], ["Si", 0.5, 0.1667, 0.1116], ["Si", 0.6667, 0.5, 0.1116], ["Si", 0.8333, 0.8333, 0.1116], ["Si", 0.6667, 1.0, 0.1116], ["Si", 0.8333, 0.3333, 0.1116], ["Si", 0.0, 0.6667, 0.1116], ["Si", 0.0, 0.1667, 0.1116], ["C", 0.1667, 0.6667, 0.1256], ["C", 0.3333, 0.0, 0.1256], ["C", 0.1667, 0.1667, 0.1256], ["C", 0.3333, 0.5, 0.1256], ["C", 0.5, 0.8333, 0.1256], ["C", 0.5, 0.3333, 0.1256], ["C", 0.6667, 0.6667, 0.1256], ["C", 0.8333, 0.0, 0.1256], ["C", 0.6667, 0.1667, 0.1256], ["C", 0.8333, 0.5, 0.1256], ["C", 0.0, 0.8333, 0.1256], ["C", 0.0, 0.3333, 0.1256], ["Si", 0.1667, 0.6667, 0.1675], ["Si", 0.3333, 0.0, 0.1675], ["Si", 0.1667, 0.1667, 0.1675], ["Si", 0.3333, 0.5, 0.1675], ["Si", 0.5, 0.8333, 0.1675], ["Si", 0.5, 0.3333, 0.1675], ["Si", 0.6667, 0.6667, 0.1675], ["Si", 0.8333, 0.0, 0.1675], ["Si", 0.6667, 0.1667, 0.1675], ["Si", 0.8333, 0.5, 0.1675], ["Si", 0.0, 0.8333, 0.1675], ["Si", 0.0, 0.3333, 0.1675], ["C", 1.0, 0.5, 0.1813], ["C", 0.1667, 0.8333, 0.1813], ["C", 0.0, 0.0, 0.1813], ["C", 0.1667, 0.3333, 0.1813], ["C", 0.3333, 0.6667, 0.1813], ["C", 0.3333, 0.1667, 0.1813], ["C", 0.5, 0.5, 0.1813], ["C", 0.6667, 0.8333, 0.1813], ["C", 0.5, 1.0, 0.1813], ["C", 0.6667, 0.3333, 0.1813], ["C", 0.8333, 0.6667, 0.1813], ["C", 0.8333, 0.1667, 0.1813], ["Si", 1.0, 0.5, 0.2233], ["Si", 0.1667, 0.8333, 0.2233], ["Si", 0.0, 0.0, 0.2233], ["Si", 0.1667, 0.3333, 0.2233], ["Si", 0.3333, 0.6667, 0.2233], ["Si", 0.3333, 0.1667, 0.2233], ["Si", 0.5, 0.5, 0.2233], ["Si", 0.6667, 0.8333, 0.2233], ["Si", 0.5, 1.0, 0.2233], ["Si", 0.6667, 0.3333, 0.2233], ["Si", 0.8333, 0.6667, 0.2233], ["Si", 0.8333, 0.1667, 0.2233], ["C", 0.1667, 0.6667, 0.2373], ["C", 0.3333, 0.0, 0.2373], ["C", 0.1667, 0.1667, 0.2373], ["C", 0.3333, 0.5, 0.2373], ["C", 0.5, 0.8333, 0.2373], ["C", 0.5, 0.3333, 0.2373], ["C", 0.6667, 0.6667, 0.2373], ["C", 0.8333, 0.0, 0.2373], ["C", 0.6667, 0.1667, 0.2373], ["C", 0.8333, 0.5, 0.2373], ["C", 0.0, 0.8333, 0.2373], ["C", 0.0, 0.3333, 0.2373], ["H", 0.1667, 0.6667, 0.261], ["H", 0.3333, 0.0, 0.261], ["H", 0.1667, 0.1667, 0.261], ["H", 0.3333, 0.5, 0.261], ["H", 0.5, 0.8333, 0.261], ["H", 0.5, 0.3333, 0.261], ["H", 0.6667, 0.6667, 0.261], ["H", 0.8333, 0.0, 0.261], ["H", 0.6667, 0.1667, 0.261], ["H", 0.8333, 0.5, 0.261], ["H", 0.0, 0.8333, 0.261], ["H", 0.0, 0.3333, 0.261], ["O", 0.1697, 0.8383, 0.642], ["Sc", 0.189, 0.001, 0.6694], ["O", 0.8412, 0.7461, 0.8246], ["O", 0.0236, 0.1175, 0.7516], ["O", 0.8351, 0.1777, 0.9638], ["O", 0.5516, 0.5618, 0.8448], ["B", 0.8016, 0.2295, 0.7262], ["O", 0.1472, 0.1164, 0.8699], ["O", 0.1399, 0.5249, 0.9188], ["O", 0.9941, 0.9973, 0.9661], ["B", 0.1799, 0.3954, 0.7931], ["O", 0.3754, 0.4671, 0.7369], ["Sc", 0.954, 0.6623, 0.8436], ["O", 0.0851, 0.8107, 0.873], ["O", 0.8249, 0.064, 0.783], ["B", 0.3062, 0.3315, 0.7201], ["B", 0.5921, 0.9312, 0.6586], ["O", 0.6513, 0.8574, 0.6445], ["B", 0.0495, 0.5397, 0.937], ["Sc", 0.6239, 0.8643, 0.7768], ["Sc", 0.3236, 0.6403, 0.74], ["O", 0.5662, 0.4577, 0.765], ["O", 0.9961, 0.6342, 0.802], ["O", 0.3185, 0.6559, 0.6432], ["O", 0.0596, 0.3358, 0.8108], ["O", 0.6749, 0.3345, 0.641], ["O", 0.1605, 0.3283, 0.6456], ["O", 0.4828, 0.9391, 0.8497], ["O", 0.885, 0.2415, 0.7014], ["B", 0.0435, 0.0584, 0.8476], ["O", 0.6303, 0.2404, 0.8861], ["O", 0.1167, 0.7922, 0.9632], ["O", 0.5188, 0.9882, 0.6436], ["O", 0.9248, 0.1036, 0.9232], ["Sc", 0.7221, 0.7751, 0.8554], ["O", 0.8355, 0.6798, 0.8834], ["Sc", 0.315, 0.5133, 0.9255], ["B", 0.4412, 0.4985, 0.865], ["B", 0.7542, 0.344, 0.8403], ["O", 0.0632, 0.0362, 0.7024], ["O", 0.3118, 0.1594, 0.963], ["O", 0.1526, 0.2872, 0.7103], ["B", 0.9871, 0.733, 0.9455], ["O", 0.2343, 0.8839, 0.6964], ["Sc", 0.9145, 0.7624, 0.7835], ["O", 0.5216, 0.9592, 0.7987], ["O", 0.9687, 0.669, 0.6884], ["O", 0.9956, 0.8365, 0.9213], ["B", 0.5874, 0.8845, 0.9066], ["B", 0.8392, 0.6372, 0.6752], ["O", 0.6871, 0.0926, 0.7333], ["B", 0.5331, 0.9012, 0.8263], ["Sc", 0.8974, 0.1511, 0.8224], ["Sc", 0.2086, 0.1228, 0.7828], ["O", 0.0225, 0.4893, 0.9653], ["O", 0.0717, 0.0741, 0.8179], ["B", 0.5852, 0.4339, 0.9482], ["O", 0.6097, 0.9524, 0.6883], ["B", 0.2482, 0.2544, 0.8782], ["O", 0.8183, 0.8703, 0.7597], ["O", 0.159, 0.6809, 0.7428], ["B", 0.8934, 0.0174, 0.7636], ["Sc", 0.5435, 0.3613, 0.67], ["O", 0.8153, 0.2546, 0.916], ["B", 0.4835, 0.5208, 0.7585], ["Sc", 0.1517, 0.1594, 0.9409], ["Sc", 0.77, 0.4495, 0.9011], ["Sc", 0.8221, 0.3307, 0.6685], ["B", 0.5995, 0.9643, 0.7183], ["O", 0.6807, 0.8377, 0.8986], ["O", 0.1887, 0.4979, 0.7732], ["O", 0.4734, 0.9453, 0.963], ["Sc", 0.0828, 0.8025, 0.7286], ["O", 0.6092, 0.4599, 0.9193], ["O", 0.4916, 0.4952, 0.6437], ["O", 0.2654, 0.1974, 0.7367], ["O", 0.8342, 0.6666, 0.6453], ["Sc", 0.4791, 0.3885, 0.8132], ["O", 0.6177, 0.8373, 0.8246], ["B", 0.8639, 0.1781, 0.9344], ["O", 0.5029, 0.4856, 0.963], ["O", 0.7128, 0.566, 0.6912], ["O", 0.9987, 0.5002, 0.6454], ["O", 0.2488, 0.299, 0.9064], ["O", 0.8996, 0.0056, 0.8546], ["O", 0.5136, 0.8481, 0.7358], ["O", 0.8476, 0.178, 0.6445], ["O", 0.3899, 0.3583, 0.6941], ["O", 0.2664, 0.597, 0.6972], ["O", 0.46, 0.7891, 0.922], ["O", 0.7552, 0.2185, 0.8329], ["Sc", 0.7151, 0.4578, 0.7316], ["O", 0.0188, 0.0174, 0.6451], ["B", 0.9791, 0.7781, 0.8924], ["O", 0.3502, 0.6805, 0.9648], ["Sc", 0.0097, 0.5249, 0.7685], ["O", 0.8546, 0.4528, 0.8579], ["O", 0.6401, 0.3511, 0.8275], ["O", 0.8871, 0.6282, 0.7486], ["O", 0.3506, 0.1684, 0.6451], ["O", 0.6176, 0.0227, 0.9046], ["Sc", 0.8268, 0.8814, 0.9354], ["B", 0.1156, 0.1443, 0.7255], ["B", 0.6823, 0.1675, 0.901], ["O", 0.181, 0.3367, 0.9628], ["O", 0.1039, 0.9142, 0.7668], ["O", 0.3521, 0.3474, 0.8581], ["O", 0.6746, 0.8391, 0.9643], ["O", 0.2843, 0.354, 0.794], ["O", 0.6646, 0.3108, 0.6977], ["B", 0.433, 0.8142, 0.9504], ["O", 0.385, 0.1701, 0.8061], ["O", 0.5027, 0.6455, 0.771], ["Sc", 0.1726, 0.6931, 0.6726], ["O", 0.8533, 0.6955, 0.9626], ["Sc", 0.0049, 0.1666, 0.6744], ["Sc", 0.519, 0.1155, 0.8266], ["Sc", 0.3255, 0.4927, 0.6694], ["O", 0.4138, 0.5641, 0.8868], ["O", 0.834, 0.348, 0.7441], ["O", 0.6491, 0.3644, 0.9631], ["O", 0.964, 0.6004, 0.9276]]}, "definitions": "The barrier for holes is the channel's valence edge less the insulator's, and that for electrons is the insulator's conduction edge less the channel's. By our own rule, the glass's valence edge passes over one filled level for every 20 anions, which in oxides usually puts it 0.2 to 0.7 eV under the highest, and with nitrogen can put it further. Its conduction edge passes over up to as many empty levels that are spread over fewer than ten atoms.", "run_times": ["r²SCAN and HSE06 on the channel's crystal (8 atoms): 8 s on 16 vCPUs (Intel Xeon).", "melt, quench and vibrations of the glass with PET-MAD, 6 runs (120 atoms): 2,685 to 4,186 s each on 4 vCPUs (AMD EPYC).", "r²SCAN relaxation of the glass in the DFT code, 6 runs (120 atoms): 204 to 570 s each on 16 vCPUs (AMD EPYC, Intel Xeon).", "levels of the glass in the DFT code, once with HSE06 and twice with dielectric-dependent PBE0, 6 runs (120 atoms): 371 to 1,030 s each on 16 vCPUs (AMD EPYC, Intel Xeon).", "melt and quench of the insulator on the channel with PET-MAD, 10 runs (290 atoms): 714 to 3,155 s each on 16 vCPUs (AMD EPYC, Intel Xeon).", "r²SCAN relaxation of the stack in the DFT code, 10 runs (386 atoms): 198 to 707 s each on 16 vCPUs (AMD EPYC, Intel Xeon)."]}